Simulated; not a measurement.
{"formula": "V2O5", "space_group": "Pmmn", "property": "point defect", "of": {"defect": "C on O's site", "site": ["O", "2a", 0.25, 0.25, 1.0064]}, "method": {"name": "r²SCAN+rVV10 supercell at one k-point, searched from several starting structures in PBEsol, relaxed in VASP, given its energies by single points in our DFT code, corrected for its size, and set against HSE06's band edges", "program": "VASP 6.6.1 for the supercells' structures, with our DFT code for their energies, our DFT code for the band edges and the permittivity, and pydefect 0.10.1 for the correction", "known_error": "Twenty-four acceptors' levels were 0.26 eV from measured ones on average, and mostly too deep; formation energies were 0.5 eV off for Schottky and Frenkel pairs, nearly all in halides, and a like calculation of neutral oxygen vacancies was 0.8 eV off. All those tests but the oxygen vacancies' had VASP's energies for the supercells, and not our DFT code's. The cells weren't relaxed again in our DFT code, which would usually change the energies only slightly. A capture's relaxation and emission peak are more sensitive to that."}, "notes": ["Charges from +4 to −2 were calculated, in a supercell of 112 atoms whose images lie 11.0 Å apart. There, at one mean-value k-point, away from Γ, VASP relaxed 24 defect structures with PBEsol, and then, with r²SCAN+rVV10, the best at each charge that the defect held. A relaxation stops, often at its first step in the second functional, once it is predicted to gain under 4 meV more in the first or 8 meV in the second, and that gain is counted. One that runs out of steps may have up to 50 meV left. The size correction (after Kumagai and Oba) uses a static permittivity of 5 to 27 by axis. Of three sites it is on the one that is lowest at a charge of −2, by 0.07 and 0.87 eV in PBEsol. Its other charges were started only there, and on another site its levels may differ.", "No charge more positive than +4 was calculated, though it may reach one, so a level may be missing, and the formation energy too high. Only the nearest neighbours are listed, so longer bonds may be left out. In such a compound of V, HSE06's gap may be too wide as well as too narrow, and the levels' depths err with it. The edges' error also passes into the formation energies of charged states, and of those with a shallow or localised carrier.", "The remaining notes are on the crystal's structure and ground state.", "A real form can lie above another if it is made at high pressure or temperature. DFT can also misrank two forms, as r²SCAN puts rutile above anatase, and hcp Co above bcc.", "In our tests on thirteen oxides of pentavalent V, the gap in r²SCAN was from 13% narrower than the measured one to 30% wider, and more often wider."], "caution": "Some of these results are doubtful; see the notes after them.", "structure": {"origin_choice": 2, "cell": {"a": 3.535, "b": 11.564, "c": 4.222}, "sites": [["V", "4e", 0.25, 0.1018, 0.1118], ["O", "2a", 0.25, 0.25, 1.0064], ["O", "4e", 0.25, 0.1032, 0.4852], ["O", "4e", 0.25, 0.5687, 0.9962]], "relaxed_in": "r²SCAN+rVV10", "starting_structure": "a measured one from the Crystallography Open Database"}, "values": {"host_band_gap_eV": 3.26, "stable_charges": [4, 3, 2], "further_charges_may_be_stable": true, "transition_levels": [{"charges": "+4/+3", "above_valence_band_eV": 1.78, "below_conduction_band_eV": 1.48}, {"charges": "+3/+2", "above_valence_band_eV": null, "below_conduction_band_eV": null}], "formation_energy_with_fermi_level_at_valence_band_top_eV": {"+4": -3.92, "+3": -2.14, "+2": null}, "formation_energy_with_fermi_level_in_mid_gap_eV": null, "growth_for_these_energies": {"favours_the_defect": "most", "chemical_potentials_from_elements_at_0_K_eV": {"C": -1.95, "O": -1.1}, "in_equilibrium_with": ["solid V₃O₇ from the Materials Project", "solid CO₂ from the Materials Project"]}, "unpaired_electrons": {"+4": 0, "+3": 1}}, "ground_state": {"method": "r²SCAN+rVV10", "program": "our DFT code", "energy_above_hull_meV_per_atom": 13, "magnetic_order": "none"}, "notes_on_the_results": {"notes": ["Aligned by the mean electrostatic potential, HSE06's valence-band top lies 0.66 eV below r²SCAN+rVV10's, and its conduction-band bottom 0.59 eV above r²SCAN+rVV10's, whose gap is 2.01 eV with the supercell's settings. Unless it is said below, a deep level stays put while those edges move, so its depth changes by that edge's shift.", "The formation energies and levels are from single points in our DFT code with r²SCAN+rVV10, at the same k-point, on the structures that VASP relaxed: the perfect cell's and the defect's at charges of +4, +3, +2, +1 and 0. The elements' energies are our DFT code's too, as the chemical potentials are. The structures, the spins, the orbitals that decide which states count, the band masses and the relaxation that follows a capture are VASP's. So are r²SCAN's own gap and band edges above, and the energy by which the perfect crystal traps a carrier, which therefore compares only roughly with the energies here.", "The level (+3/+2) isn't given: a further electron may well be held like the one before it, but this method can't show how deeply. It isn't known whether the defect can turn negative.", "At a charge of +3, with one unpaired electron and 75% of the atoms' spin on one V, it has 2 O at 1.23 to 1.26 Å, where O had 2 V at 1.77 Å (of which 2 V are now 2.04 to 2.77 Å away), and lies 1.3 Å off the site, and one O atom has moved 1.2 Å towards the defect's site. At a charge of +4, it has 2 O at 1.23 to 1.26 Å, where O had 2 V at 1.77 Å (of which 2 V are now 2.03 to 2.79 Å away), and lies 1.2 Å off the site, and one O atom has moved 1.2 Å towards the defect's site.", "These further numbers aren't settled. By r²SCAN+rVV10's own states, at +4, +3, +2, +1 and 0, the metastable (+1/0) lies 1.41 eV below the conduction-band bottom, (+3/+2) lies 0.55 eV inside the conduction band and (+2/+1) lies 1.58 eV inside the conduction band. A carrier in a wide orbital is counted from its band edge there, and moves with it from r²SCAN to HSE06. The energy of so spread an electron depends on the cell. At its one k-point, the perfect crystal's lowest empty level lies 0.06 eV above the conduction-band bottom.", "Whether a charge more negative than +2 is stable isn't known, since that turns on an energy that this method can't give.", "These numbers aren't settled, and are only for information. With the Fermi level at the valence-band top, the formation energy came out at 0.87 eV or less at a charge of +2, 3.89 eV or less at +1 and 6.99 eV or less at 0. A bound isn't a run's energy, but that of the next charge with a weakly bound carrier added.", "O₂ is taken as no richer than at 1000 K and 1 bar, and all else is at 0 K. With the Fermi level less than 0.98 eV above the valence-band top its energy is below zero, so it would form until it had pushed the Fermi level back.", "With two or more holes, this defect may have a lower structure than the search found, since the atoms around it can then bond or move in more ways than were tried. So the values that this is likeliest to change aren't given, and the others are for the structures that were found.", "The remaining notes are on the crystal's structure and ground state.", "The crystal lies 13 meV per atom above another structure of this formula, one from our own calculations in space group P4/n."]}, "run_times": {"this_property": ["Our DFT code, r²SCAN single point, 2 runs (14 atoms): 7 s (48 k-points) and 10 s (224 k-points) on 4 vCPUs.", "Our DFT code, r²SCAN single point with band energies (14 atoms, 48 k-points, bands at 97 k-points): 6 s on 16 vCPUs (AMD EPYC).", "Our DFT code, r²SCAN single point with band energies, 3 runs (14 atoms): from 6 s (48 k-points, bands at 8 k-points) to 9 s (48 k-points, bands at 31 k-points) on 4 vCPUs (Intel Xeon), summing to 23 s.", "Our DFT code, HSE06 single point with band energies (14 atoms, 64 k-points, bands at 3 k-points): 33 s on 16 vCPUs (AMD EPYC).", "Our DFT code, r²SCAN DFPT Γ-point phonons, permittivity and Born charges with their ground state (14 atoms, 100 k-points, further k-points of its own for the field's response): 23 s on 16 vCPUs (AMD EPYC).", "pydefect, finite-size charge corrections, 26 runs: 2 to 4 s each on 4 vCPUs, summing to 77 s.", "Our DFT code, r²SCAN+rVV10 single point, 6 runs (112 atoms, 1 k-point): from 1.8 min (charged cell) to 4.3 min (spin-polarised, charged cell) on 4 vCPUs (Intel Xeon), summing to 18 min.", "Our DFT code, r²SCAN+rVV10 single point with band energies (14 atoms, 120 k-points, bands at 4 k-points): 22 s on 4 vCPUs (Intel Xeon).", "Its runs, timed or not, include those on the perfect crystal, and any on an element, but not those behind its hull of competing phases."]}}